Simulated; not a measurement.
{"series": "on α-cristobalite SiO₂(101) with 4.9 single silanols per nm²: first GeI₄ binds at O–H and loses I as HI; and in this step HY replaces the grafted group's I with Y, releasing HI", "what_changes": "the molecule HY", "about": "These values are gathered from the members' own records, and the series may have further members that aren't given here. A pair of members is compared in the methods that have both. The methods disagree on it if two put it in opposite orders, each by more than any stated margin, and it's otherwise too close to tell if one is within that margin. Signs are counted likewise. A percentage is null where the mean size is within the margin. Agreement between methods doesn't show that they're right.", "quantities": [{"quantity": "the barrier from the lowest earlier minimum on the surface to the saddle, in eV", "methods_and_checks": ["Plane-wave PAW DFT on slabs in VASP 6.6.1, with no zero-point terms. A learned potential proposed the structures, r²SCAN+rVV10 converged them, and any other method is a single point on those. This sort of step missed our check against measurements. Against 4 measured apparent activation energies, of silanes with silica's OH and of water with Al–CH₃, with zero-point terms added, r²SCAN+rVV10 was off by 0.27 eV on average (31% of their mean size), and too low in 2. On the same structures the error was 0.26 eV (30%) in HSE06-D3(BJ), 0.28 eV (33%) in rev-vdW-DF2, 0.48 eV (56%) in RPBE. Of 5 differences over 0.3 eV between those cases, r²SCAN+rVV10 had the right sign in 3, and was off by 0.45 eV (55%) on average. One reference was measured in supercritical CO₂, and one is our slope through two measured rates. No barrier of a metal precursor, or on a nitride, was checked. As a rough test of energies, one molecule's ligand exchanges in r²SCAN+rVV10 released this share of a whole cycle's measured heat, which includes the film's condensation: 72% for Al₂O₃. These checks, and any counts of repeated searches, are from calculations in our DFT code, another code. On our DFT code's structures for 81 cases, VASP's barriers and energies differed from that code's by a mean 0.016 eV in r²SCAN+rVV10 (1.4% of their mean size), by 0.009 eV or less in HSE06-D3(BJ) and RPBE (under 1%), and by 0.031 eV in rev-vdW-DF2 (3%). In the 38 quickest of 64 cases that were repeated whole, r²SCAN+rVV10's values differed by a median 0.013 eV (1%). But three of those searches ended with another path or site, and had values up to fourfold, or 1.5 eV, apart. RPBE has no dispersion term, so can put a state that dispersion binds, as it does a large adsorbed molecule, far too high. The methods' agreement is therefore also counted without it. A value “on a cluster” is a hybrid's on the slab, corrected to the named method on a cluster that is cut from it, and so isn't independent of that hybrid's."], "members": [{"member": "H₂O", "r²SCAN+rVV10": 1.05, "CCSD(T) on a cluster": 1.36, "HSE06-D3(BJ)": 1.19, "rev-vdW-DF2": 1.08, "RPBE": 1.31, "ωB97M-V on a cluster": 1.21}, {"member": "NH₃", "r²SCAN+rVV10": 0.74, "CCSD(T) on a cluster": 0.78, "HSE06-D3(BJ)": 0.77, "rev-vdW-DF2": 0.79, "RPBE": 0.9, "ωB97M-V on a cluster": 0.81}], "agreement": {"margin": 0.03, "all methods but CCSD(T) on a cluster and RPBE and ωB97M-V on a cluster": {"on_each_member's_sign": {"agree": 2, "disagree": 0}, "on_each_pair's_order": {"agree": 1, "disagree": 0}}, "all methods": {"on_each_member's_sign": {"agree": 2, "disagree": 0}, "on_each_pair's_order": {"agree": 1, "disagree": 0}}, "HSE06-D3(BJ) against r²SCAN+rVV10": {"on_each_member's_sign": {"agree": 2, "disagree": 0}, "on_each_pair's_order": {"agree": 1, "disagree": 0}, "mean_difference": 0.085, "mean_absolute_difference_as_percent_of_the_mean_size": 9.5, "mean_absolute_difference_in_changes_between_members_as_percent_of_their_mean_size": 35.5}, "rev-vdW-DF2 against r²SCAN+rVV10": {"on_each_member's_sign": {"agree": 2, "disagree": 0}, "on_each_pair's_order": {"agree": 1, "disagree": 0}, "mean_difference": 0.04, "mean_absolute_difference_as_percent_of_the_mean_size": 4.5, "mean_absolute_difference_in_changes_between_members_as_percent_of_their_mean_size": 6.5}, "CCSD(T) on a cluster against r²SCAN+rVV10": {"on_each_member's_sign": {"agree": 2, "disagree": 0}, "on_each_pair's_order": {"agree": 1, "disagree": 0}, "mean_difference": 0.175, "mean_absolute_difference_as_percent_of_the_mean_size": 19.6, "mean_absolute_difference_in_changes_between_members_as_percent_of_their_mean_size": 87.1}, "RPBE against r²SCAN+rVV10": {"on_each_member's_sign": {"agree": 2, "disagree": 0}, "on_each_pair's_order": {"agree": 1, "disagree": 0}, "mean_difference": 0.21, "mean_absolute_difference_as_percent_of_the_mean_size": 23.5, "mean_absolute_difference_in_changes_between_members_as_percent_of_their_mean_size": 32.3}, "ωB97M-V on a cluster against r²SCAN+rVV10": {"on_each_member's_sign": {"agree": 2, "disagree": 0}, "on_each_pair's_order": {"agree": 1, "disagree": 0}, "mean_difference": 0.115, "mean_absolute_difference_as_percent_of_the_mean_size": 12.8, "mean_absolute_difference_in_changes_between_members_as_percent_of_their_mean_size": 29.0}}}, {"quantity": "the largest rise on the whole way from the reactants to the products, any desorption included, in eV", "methods_and_checks": ["Plane-wave PAW DFT on slabs in VASP 6.6.1, with no zero-point terms. A learned potential proposed the structures, r²SCAN+rVV10 converged them, and any other method is a single point on those. This sort of step missed our check against measurements. Against 4 measured apparent activation energies, of silanes with silica's OH and of water with Al–CH₃, with zero-point terms added, r²SCAN+rVV10 was off by 0.27 eV on average (31% of their mean size), and too low in 2. On the same structures the error was 0.26 eV (30%) in HSE06-D3(BJ), 0.28 eV (33%) in rev-vdW-DF2, 0.48 eV (56%) in RPBE. Of 5 differences over 0.3 eV between those cases, r²SCAN+rVV10 had the right sign in 3, and was off by 0.45 eV (55%) on average. One reference was measured in supercritical CO₂, and one is our slope through two measured rates. No barrier of a metal precursor, or on a nitride, was checked. As a rough test of energies, one molecule's ligand exchanges in r²SCAN+rVV10 released this share of a whole cycle's measured heat, which includes the film's condensation: 72% for Al₂O₃. These checks, and any counts of repeated searches, are from calculations in our DFT code, another code. On our DFT code's structures for 81 cases, VASP's barriers and energies differed from that code's by a mean 0.016 eV in r²SCAN+rVV10 (1.4% of their mean size), by 0.009 eV or less in HSE06-D3(BJ) and RPBE (under 1%), and by 0.031 eV in rev-vdW-DF2 (3%). In the 38 quickest of 64 cases that were repeated whole, r²SCAN+rVV10's values differed by a median 0.013 eV (1%). But three of those searches ended with another path or site, and had values up to fourfold, or 1.5 eV, apart. RPBE has no dispersion term, so can put a state that dispersion binds, as it does a large adsorbed molecule, far too high. The methods' agreement is therefore also counted without it. A value “on a cluster” is a hybrid's on the slab, corrected to the named method on a cluster that is cut from it, and so isn't independent of that hybrid's."], "members": [{"member": "H₂O", "r²SCAN+rVV10": 1.08, "CCSD(T) on a cluster": 1.36, "HSE06-D3(BJ)": 1.24, "rev-vdW-DF2": 1.11, "RPBE": 1.31, "ωB97M-V on a cluster": 1.21}, {"member": "NH₃", "r²SCAN+rVV10": 1.15, "CCSD(T) on a cluster": 1.08, "HSE06-D3(BJ)": 1.26, "rev-vdW-DF2": 1.17, "RPBE": 0.9, "ωB97M-V on a cluster": 1.14}], "agreement": {"margin": 0.03, "all methods but CCSD(T) on a cluster and RPBE and ωB97M-V on a cluster": {"on_each_member's_sign": {"agree": 2, "disagree": 0}, "on_each_pair's_order": {"agree": 0, "disagree": 0, "too_close_to_tell": 1}}, "all methods": {"on_each_member's_sign": {"agree": 2, "disagree": 0}, "on_each_pair's_order": {"agree": 0, "disagree": 1}}, "HSE06-D3(BJ) against r²SCAN+rVV10": {"on_each_member's_sign": {"agree": 2, "disagree": 0}, "on_each_pair's_order": {"agree": 0, "disagree": 0, "too_close_to_tell": 1}, "mean_difference": 0.135, "mean_absolute_difference_as_percent_of_the_mean_size": 12.1, "mean_absolute_difference_in_changes_between_members_as_percent_of_their_mean_size": 71.4}, "rev-vdW-DF2 against r²SCAN+rVV10": {"on_each_member's_sign": {"agree": 2, "disagree": 0}, "on_each_pair's_order": {"agree": 1, "disagree": 0}, "mean_difference": 0.025, "mean_absolute_difference_as_percent_of_the_mean_size": 2.2, "mean_absolute_difference_in_changes_between_members_as_percent_of_their_mean_size": 14.3}, "CCSD(T) on a cluster against r²SCAN+rVV10": {"on_each_member's_sign": {"agree": 2, "disagree": 0}, "on_each_pair's_order": {"agree": 0, "disagree": 1}, "mean_difference": 0.105, "mean_absolute_difference_as_percent_of_the_mean_size": 15.7, "mean_absolute_difference_in_changes_between_members_as_percent_of_their_mean_size": 500.0}, "RPBE against r²SCAN+rVV10": {"on_each_member's_sign": {"agree": 2, "disagree": 0}, "on_each_pair's_order": {"agree": 0, "disagree": 1}, "mean_difference": -0.01, "mean_absolute_difference_as_percent_of_the_mean_size": 21.5, "mean_absolute_difference_in_changes_between_members_as_percent_of_their_mean_size": 685.7}, "ωB97M-V on a cluster against r²SCAN+rVV10": {"on_each_member's_sign": {"agree": 2, "disagree": 0}, "on_each_pair's_order": {"agree": 0, "disagree": 1}, "mean_difference": 0.06, "mean_absolute_difference_as_percent_of_the_mean_size": 6.3, "mean_absolute_difference_in_changes_between_members_as_percent_of_their_mean_size": 200.0}}}, {"quantity": "the saddle's energy from the gas, in eV", "methods_and_checks": ["Plane-wave PAW DFT on slabs in VASP 6.6.1, with no zero-point terms. A learned potential proposed the structures, r²SCAN+rVV10 converged them, and any other method is a single point on those. This sort of step missed our check against measurements. Against 4 measured apparent activation energies, of silanes with silica's OH and of water with Al–CH₃, with zero-point terms added, r²SCAN+rVV10 was off by 0.27 eV on average (31% of their mean size), and too low in 2. On the same structures the error was 0.26 eV (30%) in HSE06-D3(BJ), 0.28 eV (33%) in rev-vdW-DF2, 0.48 eV (56%) in RPBE. Of 5 differences over 0.3 eV between those cases, r²SCAN+rVV10 had the right sign in 3, and was off by 0.45 eV (55%) on average. One reference was measured in supercritical CO₂, and one is our slope through two measured rates. No barrier of a metal precursor, or on a nitride, was checked. As a rough test of energies, one molecule's ligand exchanges in r²SCAN+rVV10 released this share of a whole cycle's measured heat, which includes the film's condensation: 72% for Al₂O₃. These checks, and any counts of repeated searches, are from calculations in our DFT code, another code. On our DFT code's structures for 81 cases, VASP's barriers and energies differed from that code's by a mean 0.016 eV in r²SCAN+rVV10 (1.4% of their mean size), by 0.009 eV or less in HSE06-D3(BJ) and RPBE (under 1%), and by 0.031 eV in rev-vdW-DF2 (3%). In the 38 quickest of 64 cases that were repeated whole, r²SCAN+rVV10's values differed by a median 0.013 eV (1%). But three of those searches ended with another path or site, and had values up to fourfold, or 1.5 eV, apart. RPBE has no dispersion term, so can put a state that dispersion binds, as it does a large adsorbed molecule, far too high. The methods' agreement is therefore also counted without it. A value “on a cluster” is a hybrid's on the slab, corrected to the named method on a cluster that is cut from it, and so isn't independent of that hybrid's."], "members": [{"member": "H₂O", "r²SCAN+rVV10": 0.34, "CCSD(T) on a cluster": 0.68, "HSE06-D3(BJ)": 0.49, "rev-vdW-DF2": 0.42, "RPBE": 0.96, "ωB97M-V on a cluster": 0.53}, {"member": "NH₃", "r²SCAN+rVV10": 0.01, "CCSD(T) on a cluster": 0.14, "HSE06-D3(BJ)": 0.06, "rev-vdW-DF2": 0.08, "RPBE": 0.55, "ωB97M-V on a cluster": 0.15}], "agreement": {"margin": 0.03, "all methods but CCSD(T) on a cluster and RPBE and ωB97M-V on a cluster": {"on_each_member's_sign": {"agree": 1, "disagree": 0, "too_close_to_tell": 1}, "on_each_pair's_order": {"agree": 1, "disagree": 0}}, "all methods": {"on_each_member's_sign": {"agree": 1, "disagree": 0, "too_close_to_tell": 1}, "on_each_pair's_order": {"agree": 1, "disagree": 0}}, "HSE06-D3(BJ) against r²SCAN+rVV10": {"on_each_member's_sign": {"agree": 1, "disagree": 0, "too_close_to_tell": 1}, "on_each_pair's_order": {"agree": 1, "disagree": 0}, "mean_difference": 0.1, "mean_absolute_difference_as_percent_of_the_mean_size": 57.1, "mean_absolute_difference_in_changes_between_members_as_percent_of_their_mean_size": 30.3}, "rev-vdW-DF2 against r²SCAN+rVV10": {"on_each_member's_sign": {"agree": 1, "disagree": 0, "too_close_to_tell": 1}, "on_each_pair's_order": {"agree": 1, "disagree": 0}, "mean_difference": 0.075, "mean_absolute_difference_as_percent_of_the_mean_size": 42.9, "mean_absolute_difference_in_changes_between_members_as_percent_of_their_mean_size": 3.0}, "CCSD(T) on a cluster against r²SCAN+rVV10": {"on_each_member's_sign": {"agree": 1, "disagree": 0, "too_close_to_tell": 1}, "on_each_pair's_order": {"agree": 1, "disagree": 0}, "mean_difference": 0.235, "mean_absolute_difference_as_percent_of_the_mean_size": 134.3, "mean_absolute_difference_in_changes_between_members_as_percent_of_their_mean_size": 63.6}, "RPBE against r²SCAN+rVV10": {"on_each_member's_sign": {"agree": 1, "disagree": 0, "too_close_to_tell": 1}, "on_each_pair's_order": {"agree": 1, "disagree": 0}, "mean_difference": 0.58, "mean_absolute_difference_as_percent_of_the_mean_size": 331.4, "mean_absolute_difference_in_changes_between_members_as_percent_of_their_mean_size": 24.2}, "ωB97M-V on a cluster against r²SCAN+rVV10": {"on_each_member's_sign": {"agree": 1, "disagree": 0, "too_close_to_tell": 1}, "on_each_pair's_order": {"agree": 1, "disagree": 0}, "mean_difference": 0.165, "mean_absolute_difference_as_percent_of_the_mean_size": 94.3, "mean_absolute_difference_in_changes_between_members_as_percent_of_their_mean_size": 15.2}}}, {"quantity": "the adsorption energy, in eV", "methods_and_checks": ["Plane-wave PAW DFT on slabs in VASP 6.6.1, with no zero-point terms. A learned potential proposed the structures, r²SCAN+rVV10 converged them, and any other method is a single point on those. This sort of step missed our check against measurements. Against 4 measured apparent activation energies, of silanes with silica's OH and of water with Al–CH₃, with zero-point terms added, r²SCAN+rVV10 was off by 0.27 eV on average (31% of their mean size), and too low in 2. On the same structures the error was 0.26 eV (30%) in HSE06-D3(BJ), 0.28 eV (33%) in rev-vdW-DF2, 0.48 eV (56%) in RPBE. Of 5 differences over 0.3 eV between those cases, r²SCAN+rVV10 had the right sign in 3, and was off by 0.45 eV (55%) on average. One reference was measured in supercritical CO₂, and one is our slope through two measured rates. No barrier of a metal precursor, or on a nitride, was checked. As a rough test of energies, one molecule's ligand exchanges in r²SCAN+rVV10 released this share of a whole cycle's measured heat, which includes the film's condensation: 72% for Al₂O₃. These checks, and any counts of repeated searches, are from calculations in our DFT code, another code. On our DFT code's structures for 81 cases, VASP's barriers and energies differed from that code's by a mean 0.016 eV in r²SCAN+rVV10 (1.4% of their mean size), by 0.009 eV or less in HSE06-D3(BJ) and RPBE (under 1%), and by 0.031 eV in rev-vdW-DF2 (3%). In the 38 quickest of 64 cases that were repeated whole, r²SCAN+rVV10's values differed by a median 0.013 eV (1%). But three of those searches ended with another path or site, and had values up to fourfold, or 1.5 eV, apart. RPBE has no dispersion term, so can put a state that dispersion binds, as it does a large adsorbed molecule, far too high. The methods' agreement is therefore also counted without it. A value “on a cluster” is a hybrid's on the slab, corrected to the named method on a cluster that is cut from it, and so isn't independent of that hybrid's."], "members": [{"member": "H₂O", "r²SCAN+rVV10": -0.71, "CCSD(T) on a cluster": -0.68, "HSE06-D3(BJ)": -0.71, "rev-vdW-DF2": -0.66, "RPBE": -0.35, "ωB97M-V on a cluster": -0.68}, {"member": "NH₃", "r²SCAN+rVV10": -0.73, "CCSD(T) on a cluster": -0.64, "HSE06-D3(BJ)": -0.7, "rev-vdW-DF2": -0.71, "RPBE": -0.36, "ωB97M-V on a cluster": -0.66}], "agreement": {"margin": 0.03, "all methods but CCSD(T) on a cluster and RPBE and ωB97M-V on a cluster": {"on_each_member's_sign": {"agree": 2, "disagree": 0}, "on_each_pair's_order": {"agree": 0, "disagree": 0, "too_close_to_tell": 1}}, "all methods": {"on_each_member's_sign": {"agree": 2, "disagree": 0}, "on_each_pair's_order": {"agree": 0, "disagree": 1}}, "HSE06-D3(BJ) against r²SCAN+rVV10": {"on_each_member's_sign": {"agree": 2, "disagree": 0}, "on_each_pair's_order": {"agree": 0, "disagree": 0, "too_close_to_tell": 1}, "mean_difference": 0.015, "mean_absolute_difference_as_percent_of_the_mean_size": 2.1, "mean_absolute_difference_in_changes_between_members_as_percent_of_their_mean_size": null}, "rev-vdW-DF2 against r²SCAN+rVV10": {"on_each_member's_sign": {"agree": 2, "disagree": 0}, "on_each_pair's_order": {"agree": 0, "disagree": 0, "too_close_to_tell": 1}, "mean_difference": 0.035, "mean_absolute_difference_as_percent_of_the_mean_size": 4.9, "mean_absolute_difference_in_changes_between_members_as_percent_of_their_mean_size": null}, "CCSD(T) on a cluster against r²SCAN+rVV10": {"on_each_member's_sign": {"agree": 2, "disagree": 0}, "on_each_pair's_order": {"agree": 0, "disagree": 0, "too_close_to_tell": 1}, "mean_difference": 0.06, "mean_absolute_difference_as_percent_of_the_mean_size": 8.3, "mean_absolute_difference_in_changes_between_members_as_percent_of_their_mean_size": null}, "RPBE against r²SCAN+rVV10": {"on_each_member's_sign": {"agree": 2, "disagree": 0}, "on_each_pair's_order": {"agree": 0, "disagree": 0, "too_close_to_tell": 1}, "mean_difference": 0.365, "mean_absolute_difference_as_percent_of_the_mean_size": 50.7, "mean_absolute_difference_in_changes_between_members_as_percent_of_their_mean_size": null}, "ωB97M-V on a cluster against r²SCAN+rVV10": {"on_each_member's_sign": {"agree": 2, "disagree": 0}, "on_each_pair's_order": {"agree": 0, "disagree": 0, "too_close_to_tell": 1}, "mean_difference": 0.05, "mean_absolute_difference_as_percent_of_the_mean_size": 6.9, "mean_absolute_difference_in_changes_between_members_as_percent_of_their_mean_size": null}}}, {"quantity": "the reaction energy, in eV", "methods_and_checks": ["Plane-wave PAW DFT on slabs in VASP 6.6.1, with no zero-point terms. A learned potential proposed the structures, r²SCAN+rVV10 converged them, and any other method is a single point on those. This sort of step missed our check against measurements. Against 4 measured apparent activation energies, of silanes with silica's OH and of water with Al–CH₃, with zero-point terms added, r²SCAN+rVV10 was off by 0.27 eV on average (31% of their mean size), and too low in 2. On the same structures the error was 0.26 eV (30%) in HSE06-D3(BJ), 0.28 eV (33%) in rev-vdW-DF2, 0.48 eV (56%) in RPBE. Of 5 differences over 0.3 eV between those cases, r²SCAN+rVV10 had the right sign in 3, and was off by 0.45 eV (55%) on average. One reference was measured in supercritical CO₂, and one is our slope through two measured rates. No barrier of a metal precursor, or on a nitride, was checked. As a rough test of energies, one molecule's ligand exchanges in r²SCAN+rVV10 released this share of a whole cycle's measured heat, which includes the film's condensation: 72% for Al₂O₃. These checks, and any counts of repeated searches, are from calculations in our DFT code, another code. On our DFT code's structures for 81 cases, VASP's barriers and energies differed from that code's by a mean 0.016 eV in r²SCAN+rVV10 (1.4% of their mean size), by 0.009 eV or less in HSE06-D3(BJ) and RPBE (under 1%), and by 0.031 eV in rev-vdW-DF2 (3%). In the 38 quickest of 64 cases that were repeated whole, r²SCAN+rVV10's values differed by a median 0.013 eV (1%). But three of those searches ended with another path or site, and had values up to fourfold, or 1.5 eV, apart. RPBE has no dispersion term, so can put a state that dispersion binds, as it does a large adsorbed molecule, far too high. The methods' agreement is therefore also counted without it. A value “on a cluster” is a hybrid's on the slab, corrected to the named method on a cluster that is cut from it, and so isn't independent of that hybrid's."], "members": [{"member": "H₂O", "r²SCAN+rVV10": 0.22, "HSE06-D3(BJ)": 0.44, "rev-vdW-DF2": 0.31, "RPBE": 0.29}, {"member": "NH₃", "r²SCAN+rVV10": 0.42, "CCSD(T) on a cluster": 0.44, "HSE06-D3(BJ)": 0.56, "rev-vdW-DF2": 0.46, "RPBE": 0.49, "ωB97M-V on a cluster": 0.48}], "agreement": {"margin": 0.03, "all methods but RPBE and CCSD(T) on a cluster and ωB97M-V on a cluster": {"on_each_member's_sign": {"agree": 2, "disagree": 0}, "on_each_pair's_order": {"agree": 1, "disagree": 0}}, "all methods": {"on_each_member's_sign": {"agree": 2, "disagree": 0}, "on_each_pair's_order": {"agree": 1, "disagree": 0}}, "HSE06-D3(BJ) against r²SCAN+rVV10": {"on_each_member's_sign": {"agree": 2, "disagree": 0}, "on_each_pair's_order": {"agree": 1, "disagree": 0}, "mean_difference": 0.18, "mean_absolute_difference_as_percent_of_the_mean_size": 56.3, "mean_absolute_difference_in_changes_between_members_as_percent_of_their_mean_size": 40.0}, "rev-vdW-DF2 against r²SCAN+rVV10": {"on_each_member's_sign": {"agree": 2, "disagree": 0}, "on_each_pair's_order": {"agree": 1, "disagree": 0}, "mean_difference": 0.065, "mean_absolute_difference_as_percent_of_the_mean_size": 20.3, "mean_absolute_difference_in_changes_between_members_as_percent_of_their_mean_size": 25.0}, "RPBE against r²SCAN+rVV10": {"on_each_member's_sign": {"agree": 2, "disagree": 0}, "on_each_pair's_order": {"agree": 1, "disagree": 0}, "mean_difference": 0.07, "mean_absolute_difference_as_percent_of_the_mean_size": 21.9, "mean_absolute_difference_in_changes_between_members_as_percent_of_their_mean_size": 0.0}}}]}